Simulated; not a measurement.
{"film": "amorphous In–Ga–Zn oxide (In:Ga:Zn = 1:3:2)", "defect": "a proton", "series": "Protons in whole cells of amorphous In–Ga–Zn oxides, from film to film", "method": "Plane-wave PAW DFT in our DFT code, at the one k-point (¼, ¼, ¼) and at the film's own fixed lattice. r²SCAN found the structures, with the middle of a smooth cutoff at 330 eV in the searches and then at 540 eV. HSE06, DD-PBE0 and HISS are single points at those structures, at 510 eV. DD-PBE0 has 1/ε∞ = 0.294 of exact exchange, by the film's calculated ε∞, and HISS is a double range-separated hybrid. An even number of electrons was relaxed without spin, and then tested for a lower magnetic state in r²SCAN, but not in the hybrids. \"HSE06, relaxed\" has each structure converged again in HSE06. The search alone was at the k-point (½, ½, ½). A site is named by the metals about its O in the perfect film. The proton was relaxed from three starts on every O, and from more on the lower ones, with no anneal of the film. The hydride was relaxed in holes throughout the cell, and again about the lowest. A minimum or a hop wasn't kept if its atoms that move over 0.5 Å are 20 or more, and form a chain across the cell, and so join their own images. A glass can relax for good when it's disturbed. So at low or limiting minima the defect was undone and the film relaxed, and any gain of over 0.05 eV was added back there, and at each minimum that is nearer to that film than to the first. That test can miss a gain, so a low site may still owe some of its depth to one. It can also find a gain that a form hadn't taken, which puts that form too high. At −1, H was also searched throughout the cell as a hydroxyl beside two electrons that metals trap, mostly by drawing two metals together as the O between them made way. That search was at (¼, ¼, ¼), and passed over any form whose undoing left the glass itself lower. Each such form has its own correction for images. It had no hops, so how fast it arises is unknown. The table's energies are r²SCAN single points at 540 eV on the search's structures. An O's lowest minimum may also be one that the search for hops came upon, and the low sites were searched hardest. The cell's lowest were relaxed again at 540 eV. A linear fit of ours, of the hybrids' energies to interatomic distances, then picked any further minima of charge +1 that a hybrid might put under the lowest, and up to three of those were converged too. One was passed over if it lay in another relaxed film, or if its own or a neighbour's undoing showed a gain in r²SCAN, or by that fit one of over half its depth in a hybrid. No value is the fit's. A formation energy has the Fermi level at the same method's conduction edge, with the atoms at rest, counts O from ½O₂ and H from ½H₂, and has Kumagai and Oba's correction for a charge's images, as the mean over the cell's converged structures at that charge. The level is the Fermi level at which the lowest forms that were found at the two charges tie, wherever they lie in the cell. It's counted from that edge, so one in the gap is negative. Lengths, charges and harmonic wavenumbers are r²SCAN's. In, Ga and Zn count as bonded to O within 2.65, 2.35 and 2.5 Å, and to H within 2.45, 2.2 and 2.25. A bond to O is broken or made if it passes that by 0.15 Å on both sides.", "film's_making": "The film is modelled by 8 cubic, periodic and stoichiometric cells of 168 atoms, with no surface and no hydrogen of their own. A learned potential cooled each from a melt, at 10 K/ps from 1,900 to 700 K, at no pressure. r²SCAN relaxed the cells to zero pressure, though a cube keeps a shear stress of about 1 GPa, and aged them: it put a vacancy (neutral, and +2) or a proton at each O, or a hydride beside each metal atom, relaxed, undid that and relaxed again, and kept any form that was over 0.04 eV lower with no O–O or metal–metal bond. A wider search can still find lower ones. A sputtered or ALD film isn't made so, and its structure may differ.", "known_errors": "In six cells of different compositions, r²SCAN's search for the proton went on with more starts at every O and about 70% more hops, which lowered the lowest site in one, by 0.06 eV. An anneal by a learned potential, of 32 ps at up to 900 K, then led to a deeper site in two, by 0.12 and 0.18 eV (9 and 15% of the long-range barrier), or in all six, by up to 0.5, if changes that span the cell count. None of those cells was of lowered density. Some of a site's depth in a hybrid may be a gain of the film's that r²SCAN lacks. The remaining tests were of defects at single sites in such films. Forms in five compositions were relaxed again in cells eight times as large, in r²SCAN at the lower cutoff and with no new search. Some bare vacancies then gave their electrons to the band, and fell by 0.4 to 1.5 eV (30% of r²SCAN's gap or more), so the small cell can hold forms that a film wouldn't. They were all three neutral ones whose filled level lay within 0.3 eV of the conduction edge, three of 13 from there to 0.7, and seven of nine at +1 within 0.6, but none of 13 deeper forms. With electrons kept at the defect, 39 levels moved by 0.05 eV (root mean square; 4% of that gap), and 81 formation energies by 0.06, but 20 others, in which more than five atoms move over 0.5 Å, by 0.18 (15%). At the same structures, 16 r²SCAN levels differed in VASP by 0.04 eV, and 40 formation energies by 0.07 (root mean squares; 3 and 5% of the gap). From each method's conduction edge, 29 levels lay on average 0.57 eV higher in r²SCAN than in the RPA with G₀W₀'s edge, and 0.40 higher in HSE06 (19 and 14% of G₀W₀'s gap). DD-PBE0's and HISS's differed from the RPA's by 2 and 5% of it (root mean squares), though their gaps are 17% wider. Those tests were made before the hydroxyl was searched at −1. With about twice the starts its energy stayed within 0.05 eV at 17 of 24 sites, fell at six, by up to 0.3 eV (about 25% of r²SCAN's gap), and rose at one, by 0.4. A site then also starts from the whole cell's other minima, which lowered about one in eight, by a median of 0.3 eV and up to 1.2. Others may be missed by as much. In cells eight times as large, 20 forms with two electrons trapped beside one H were relaxed again too. Five of the nine whose filled level lay over r²SCAN's conduction edge or within 0.3 eV of it gave them to the band, but none of 11 deeper ones. With their electrons kept, their levels moved by 0.05 eV (root mean square; 3% of r²SCAN's gap). With the hydroxyl, 13 r²SCAN levels differed in VASP by 0.02 eV (2% of the gap), and 11 lay on average 0.57 eV over the RPA's, HSE06's 0.36 over, DD-PBE0's 0.04 under and HISS's 0.06 over (19, 12, 1 and 2% of G₀W₀'s gap). The correction for images puts its whole charge at the H, which by a model of two point charges lowers its level by about 0.02 eV.", "lab_check": "We found no measured thermodynamic level or formation energy of this defect in an amorphous film, so those and their trends with composition are unchecked. r²SCAN and HSE06 make H a shallow donor in crystalline ZnO, In₂O₃ and β-Ga₂O₃, as H or muonium is observed to be, while DD-PBE0 and HISS put its (+1/−1) level 0.3 eV under β-Ga₂O₃'s conduction edge. In dense amorphous InGaZnO₄ each method makes the lowest H⁺ stabler than the lowest H⁻ up to the conduction edge, in all eight cells, and in HSE06 no neutral atom was stable at any of 58 sites, as measured carriers and muons imply. A hydroxyl beside two trapped electrons, which was searched after that check, is stabler than the cell's lowest H⁺ at the edge in one of them in DD-PBE0 and HISS, and in none in r²SCAN or HSE06. With no bar set, H⁻'s filled level there (at the 50 or so sites where it stood out from the valence band) was on average 27% shallower in HSE06 than a measured state that grows with H but may be OH's, and 3 to 6% deeper in HISS and DD-PBE0. Five of hydrogen's harmonic wavenumbers in crystalline ZnO and In₂O₃ were 5.3% from measured ones in r²SCAN (root mean square, with the stretches' anharmonicity taken out), which just misses our bar of 5%. HSE06's gap of amorphous InGaZnO₄ is 21% under measured ones, and DD-PBE0's and HISS's are 8 to 9% over.", "cell": {"name": "cell 1", "atoms": "In12 Ga36 Zn24 O96", "side_Å": 12.82, "film's_density_g/cm³": 5.48, "defects_per_cm³": "5e+20"}, "table_in_r²SCAN": {"columns": "the O and its metals; and at its lowest minimum, H's distances to that O and to the next in Å, the furthest move of an atom of the film in Å, and the energy. Energies are in eV, over the table's lowest.", "rows": ["72 Ga3 0.976 1.96 0.5 0.90", "73 Ga2Zn 0.999 1.60 0.8 0.78", "74 GaZn2 0.975 2.13 0.7 0.37", "75 In3Ga 0.983 1.64 0.7 1.08", "76 InGaZn2 1.022 1.56 0.6 1.21", "77 Ga3 0.981 2.30 0.2 1.45", "78 InGa2 1.018 1.59 0.3 1.20", "79 InGa2 1.037 1.57 0.8 0.59", "80 InGaZn 0.998 1.84 0.5 0.97", "81 InGaZn2 1.010 1.54 1.7 0.67", "82 Ga2Zn 0.977 1.86 0.2 1.42", "83 In2Zn2 0.976 2.30 0.8 1.05", "84 Ga3 0.988 1.96 0.5 1.29", "85 Ga2Zn2 1.032 1.44 0.9 0.99", "86 GaZn2 1.022 1.69 0.7 0.51", "87 In2GaZn 1.007 1.59 0.4 0.70", "88 Ga2Zn 0.974 2.14 0.9 0.48", "89 Ga3 0.974 2.35 0.2 1.67", "90 InGaZn 0.973 2.31 0.2 0.20", "91 InGaZn 0.972 2.45 0.3 1.09", "92 InGaZn 0.981 2.19 0.5 0.86", "93 GaZn2 0.999 1.72 0.6 1.10", "94 Ga2Zn 1.002 1.59 0.7 0.77", "95 In2GaZn 0.985 1.95 0.5 1.37", "96 In3Ga 0.994 1.77 0.5 1.25", "97 InGaZn 0.983 1.73 1.6 0.62", "98 Ga2Zn 0.974 2.27 0.3 1.57", "100 Ga2Zn2 1.082 1.29 0.9 0.99", "101 GaZn3 0.974 2.54 2.2 0.64", "102 Ga3 0.980 1.83 0.7 0.79", "103 InGa2 0.982 1.99 0.4 1.09", "104 In2Ga 0.978 2.36 0.2 1.20", "105 Ga2Zn 1.025 1.67 0.6 0.88", "106 InZn2 0.990 1.74 0.4 0.68", "107 In2Ga2 0.987 1.73 0.3 1.15", "108 Ga2Zn 0.990 1.73 0.7 0.67", "109 Ga2Zn 1.002 1.63 0.5 0.88", "110 InGaZn 0.982 2.16 0.9 0.88", "111 InGaZn 1.036 1.50 0.6 1.23", "112 Ga2Zn 0.973 2.36 0.6 0.74", "113 Ga2Zn 0.982 1.96 1.0 1.28", "114 GaZn3 1.028 1.61 1.4 1.16", "115 InGa2 0.973 2.10 0.4 1.57", "116 InGa3 1.001 1.56 0.5 1.54", "117 InGa2Zn 0.985 1.94 0.5 1.41", "118 Ga2Zn 0.971 2.44 0.2 1.01", "119 Ga2Zn2 0.982 1.86 0.7 1.32", "120 Ga2Zn 0.979 2.06 0.5 0.61", "121 Ga2Zn 0.983 1.98 0.7 1.10", "123 InZn3 0.974 2.28 1.3 0.86", "124 InGaZn 0.983 1.81 0.8 0.81", "125 InGaZn 0.999 1.72 0.3 1.17", "126 In2Ga 0.997 1.75 0.5 1.37", "127 InZn3 0.993 1.61 0.7 1.10", "128 InZn3 0.984 1.92 0.9 0.30", "129 Ga3Zn 0.992 1.62 0.6 1.27", "130 InGaZn2 0.973 2.64 0.7 1.38", "131 Ga2Zn 0.975 2.22 0.2 1.35", "132 In2Ga2 1.028 1.51 0.7 1.46", "133 InGa2 0.988 1.82 0.6 1.20", "134 Ga3 0.981 1.92 0.4 1.05", "135 InGaZn2 0.972 2.07 0.5 0.58", "136 InZn3 0.976 2.23 0.7 0.79", "137 InGaZn 0.998 1.62 0.8 0.44", "138 GaZn2 0.985 1.80 1.5 0.94", "139 Ga2Zn 0.985 1.86 1.4 0.80", "140 Ga2Zn 0.966 2.29 0.5 1.08", "141 InGaZn 0.981 2.15 0.3 1.05", "142 In2Ga 0.979 1.98 0.5 0.70", "143 Ga3 1.000 1.67 1.1 1.14", "144 InZn3 1.014 1.61 1.4 0.69", "145 Ga2Zn 0.980 2.09 0.2 1.37", "146 Ga3 1.023 1.66 0.3 1.77", "147 Ga2Zn 0.994 2.02 0.3 1.13", "148 InGa2 0.969 2.27 0.5 1.82", "149 Ga3Zn 0.995 1.71 1.1 1.19", "150 In2Zn 0.985 1.89 0.5 0.10", "151 Ga2Zn 0.972 2.29 0.7 0.70", "152 InZn2 0.975 2.17 0.6 0.90", "153 Ga2Zn 0.976 2.13 1.0 1.73", "154 InGaZn 1.028 1.51 0.6 1.02", "155 Ga2Zn 0.982 1.74 0.4 1.16", "156 Ga2Zn 0.975 2.26 0.2 0.67", "157 InGa2 0.973 2.17 0.2 0.90", "158 InGa2 0.972 2.19 0.6 0.99", "159 InGaZn 1.008 1.64 0.4 0.93", "160 InGa2 0.989 1.93 0.4 1.28", "161 Ga2Zn 1.002 1.80 0.3 1.45", "162 Ga2Zn 0.977 2.35 0.4 0.55", "163 Ga2Zn 0.980 2.12 0.5 1.17", "164 InGa2Zn 0.974 2.24 0.5 1.30", "165 Ga2Zn2 0.979 1.94 1.1 0.98", "166 In2Ga 0.971 2.00 1.7 0.00", "167 Ga2Zn 1.007 1.59 0.4 0.74"], "mean_eV": 1.0, "standard_deviation_eV": 0.36, "mean_by_metals_eV": {"GaZn2": "0.73 at 4 sites", "InZn3": "0.75 at 5 sites", "In2Ga": "0.82 at 4 sites", "InGaZn": "0.87 at 13 sites", "InGaZn2": "0.96 at 4 sites", "Ga2Zn": "1.00 at 26 sites", "Ga2Zn2": "1.07 at 4 sites", "InGa2": "1.18 at 9 sites", "Ga3": "1.26 at 8 sites"}}, "O_on_which_no_minimum_was_kept": {"Ga2Zn": 1, "GaZn3": 1}, "cell's_gap_eV": {"r²SCAN": 1.62, "HSE06": 2.77, "DD-PBE0": 3.9, "HISS": 3.68, "HSE06, relaxed": 2.83}, "lowest_at_charge_+1": [{"site": "O 166 (In2Ga)", "its_metals_in_the_perfect_film_(and_how_many_O_each_has)": "Ga at 1.87 Å (4 O), In at 2.08 Å (5 O), In at 2.48 Å (6 O)", "hydrogen_is": "a hydroxyl", "hydrogen": [{"nearest_O_Å": 0.971, "next_O_Å": 2.0, "between_those_O_Å": 2.94, "nearest_O's_metals": "In at 2.12 Å (6 O), In at 2.47 Å (6 O), In at 2.52 Å (6 O)", "Bader_charge_e": 0.59}], "H's_wavenumbers_cm⁻¹": [3610, 879, 669], "film's_change": {"furthest_move": "Ga by 1.68 Å", "move_over_0.5_Å": "2 Ga and 1 O", "bonds_broken": "2 Ga–O", "bonds_made": "1 In–O and 1 Ga–O"}, "atoms_within_3.5_Å_xyz": "H 0.00 0.00 0.00; O -0.87 -0.10 -0.41; O 1.58 0.79 0.93; In -0.85 0.73 -2.36; O 1.22 1.35 -1.93; O 1.25 -2.09 1.19; Zn -0.20 -2.74 0.12; Ga 2.48 -0.78 0.90; Zn 0.45 1.12 2.51; Ga 2.03 2.02 -0.36; In -2.41 1.57 0.54; O -1.53 1.05 2.41; O -1.02 2.95 -0.26; O 0.42 -2.58 -1.77; O -1.16 -2.30 2.27; In -3.12 -1.15 -0.87; O -2.94 1.03 -1.48; Zn -2.39 -0.73 2.38; O 3.14 -1.26 -0.74", "formation_energy_eV": {"r²SCAN": -1.08, "HSE06": -0.83, "DD-PBE0": -0.37, "HISS": -0.49, "HSE06, relaxed": -0.8}, "notes": ["This site came from another search of the cell, and was added once this one had ended. No hop from it or form at −1 about it was tried here, so the long-range barrier and D hold only once it's in equilibrium with the other sites."]}, {"site": "O 150 (In2Zn)", "its_metals_in_the_perfect_film_(and_how_many_O_each_has)": "Zn at 1.89 Å (4 O), In at 2.03 Å (6 O), In at 2.18 Å (5 O)", "hydrogen_is": "a hydroxyl", "hydrogen": [{"nearest_O_Å": 0.985, "next_O_Å": 1.89, "between_those_O_Å": 2.86, "nearest_O's_metals": "Zn at 1.97 Å (4 O), In at 2.11 Å (6 O)", "Bader_charge_e": 0.62}], "H's_wavenumbers_cm⁻¹": [3345, 1040, 750], "film's_change": {"furthest_move": "O by 0.49 Å"}, "atoms_within_3.5_Å_xyz": "H 0.00 0.00 0.00; O 0.86 0.38 -0.29; O -1.42 -1.03 0.69; Zn 2.20 0.31 1.16; In 1.46 -0.15 -2.23; O -2.24 1.12 -1.07; Zn -0.57 -1.48 2.30; O 1.20 -0.56 2.64; Ga -1.78 -2.33 -0.53; Zn -2.96 0.33 0.55; O 0.68 -3.04 0.56; O -0.47 0.21 -3.13; Ga -1.34 2.72 -0.97; Ga -2.20 -0.05 -2.52; O 0.18 3.36 -0.12; O -0.60 -2.78 -1.92; In 2.03 2.74 -0.76", "formation_energy_eV": {"r²SCAN": -0.97, "HSE06": -0.77, "DD-PBE0": -0.31, "HISS": -0.46, "HSE06, relaxed": -0.73}}], "lowest_H⁻_at_charge_−1,_from_161_starts": [{"hydrogen_is": "H on metal", "hydrogen": [{"nearest_O_Å": 2.585, "its_metals": "Ga at 1.59 Å (3 O), Zn at 1.76 Å (3 O)", "Bader_charge_e": -0.41}], "H's_wavenumbers_cm⁻¹": [1784, 1058, 565], "film's_change": {"furthest_move": "O by 2.07 Å", "move_over_0.5_Å": "3 O, 1 Zn and 2 Ga", "bonds_broken": "1 Ga–O and 2 Zn–O", "bonds_made": "3 Zn–O"}, "atoms_within_3.5_Å_xyz": "H 0.00 0.00 0.00; Ga 1.07 0.71 0.94; Zn 0.31 0.04 -1.74; O -1.72 -0.44 1.88; O 0.60 -1.87 -1.93; O -2.35 1.41 -0.53; O 2.74 0.68 0.12; O 0.76 2.47 1.31; O 1.51 -0.07 2.54; Ga -1.29 -2.19 1.56; O 1.34 1.46 -2.27; Ga -1.38 -1.99 -1.80; O -1.13 -2.89 -0.15; O -1.35 -0.14 -2.80; Zn 0.97 -2.96 -0.16; Zn -3.14 0.03 0.63; O -2.95 -1.13 -1.06; O 0.43 -2.86 1.85", "formation_energy_eV": {"r²SCAN": 0.63, "HSE06": 0.4, "DD-PBE0": -0.11, "HISS": -0.07, "HSE06, relaxed": 0.36}}, {"hydrogen_is": "H on metal", "hydrogen": [{"nearest_O_Å": 2.55, "its_metals": "Ga at 1.56 Å (3 O), Zn at 1.81 Å (3 O)", "Bader_charge_e": -0.37}], "H's_wavenumbers_cm⁻¹": [1914, 978, 574], "film's_change": {"furthest_move": "O by 1.60 Å", "move_over_0.5_Å": "3 O, 2 Zn and 2 Ga", "bonds_broken": "2 Ga–O and 3 Zn–O", "bonds_made": "1 Ga–O and 3 Zn–O"}, "atoms_within_3.5_Å_xyz": "H 0.00 0.00 0.00; Ga 1.21 0.45 0.87; Zn 0.38 -0.29 -1.75; O -2.23 1.10 -0.58; O -1.63 -0.84 1.82; O 0.50 -2.15 -1.35; O 1.01 2.22 1.32; O 2.87 0.33 0.08; O 1.53 1.00 -2.36; O 1.65 -0.37 2.47; Zn -3.01 -0.28 0.57; O -1.17 -0.39 -2.89; Ga -1.30 -2.53 -1.59; Ga -1.25 -2.61 1.54; O -2.77 -1.46 -1.09", "formation_energy_eV": {"r²SCAN": 0.66, "HSE06": 0.42, "DD-PBE0": -0.11, "HISS": -0.12, "HSE06, relaxed": 0.37}}], "level_(+1/−1)_with_H⁻_alone_at_−1,_from_the_conduction_edge_eV": {"r²SCAN": 0.85, "HSE06": 0.62, "DD-PBE0": 0.13, "HISS": 0.19, "HSE06, relaxed": 0.58}, "methods_agree_on_its_sign": true, "lowest_hydroxyls_beside_two_trapped_electrons_at_charge_−1,_from_397_starts": [{"hydrogen_is": "a hydroxyl", "hydrogen": [{"nearest_O_Å": 0.971, "next_O_Å": 2.22, "between_those_O_Å": 3.13, "nearest_O's_metals": "Ga at 2.05 Å (5 O), Zn at 2.09 Å (4 O), Zn at 2.30 Å (5 O)", "Bader_charge_e": 0.57}], "trapped_electrons": {"of_the_highest_filled_level": "Ga with 3 O has 25% (and gains 0.77 e), Zn with 3 O has 19% (and gains 0.38 e)", "closest_of_those_metals": "Ga–Zn at 2.38 Å, against 2.85 in the perfect film"}, "H's_wavenumbers_cm⁻¹": [3637, 890, 717], "film's_change": {"furthest_move": "O by 2.25 Å", "move_over_0.5_Å": "2 O", "bonds_broken": "1 Ga–O and 2 Zn–O", "bonds_made": "3 Zn–O"}, "atoms_within_3.5_Å_xyz": "H 0.00 0.00 0.00; O -0.37 -0.89 -0.10; O 0.08 2.19 -0.36; Zn 0.23 -1.17 -2.08; Zn -1.44 1.86 0.81; Ga -2.41 -0.83 0.16; O -2.47 0.93 -0.75; O 2.03 -0.45 -1.79; Zn -0.12 -1.98 1.91; In 2.20 2.14 0.13; O 1.66 1.71 2.16; O -2.11 -1.67 1.80; Ga -0.17 1.64 2.81; O 3.27 0.20 0.59; O 1.73 -1.44 2.49; O -0.87 -0.15 -3.29; Ga 2.55 0.14 2.32", "formation_energy_eV": {"r²SCAN": 0.22, "HSE06": -0.02, "DD-PBE0": -0.5, "HISS": -0.37, "HSE06, relaxed": -0.07}, "notes": ["The film doesn't go back once this form is undone, but in r²SCAN stays 1.24 eV over where it began, which could hide a gain of its own."]}, {"hydrogen_is": "a hydroxyl", "hydrogen": [{"nearest_O_Å": 0.969, "next_O_Å": 2.36, "between_those_O_Å": 3.24, "nearest_O's_metals": "Zn at 2.02 Å (3 O), Ga at 2.07 Å (5 O), Zn at 2.25 Å (5 O)", "Bader_charge_e": 0.58}], "trapped_electrons": {"of_the_highest_filled_level": "In with 3 O has 23% (and gains 0.79 e), Zn with 3 O has 11% (and gains 0.20 e), Zn with 3 O has 10% (and gains 0.20 e)", "closest_of_those_metals": "In–Zn at 2.88 Å, against 3.31 in the perfect film"}, "H's_wavenumbers_cm⁻¹": [3686, 870, 690], "film's_change": {"furthest_move": "O by 3.28 Å", "move_over_0.5_Å": "4 O", "bonds_broken": "2 In–O, 1 Ga–O and 2 Zn–O", "bonds_made": "2 Ga–O and 2 Zn–O"}, "atoms_within_3.5_Å_xyz": "H 0.00 0.00 0.00; O -0.35 -0.88 -0.21; O 0.04 2.34 -0.33; O -1.06 0.64 2.02; Zn 0.23 -1.27 -2.11; Ga -2.40 -0.82 0.08; Zn -1.54 1.96 0.64; Zn -0.10 -1.98 1.74; O -2.49 0.92 -0.89; O 2.12 -0.80 -2.14; O 3.10 0.25 0.36; In 2.19 2.25 0.06; O 1.71 1.74 2.11; O 1.79 -1.44 2.34; O -2.20 -1.78 1.66; Ga 2.58 0.14 2.15; Ga 0.07 1.67 2.97; O -0.77 -0.16 -3.34", "formation_energy_eV": {"r²SCAN": 0.34, "HSE06": 0.11, "DD-PBE0": -0.35, "HISS": -0.15, "HSE06, relaxed": 0.07}, "notes": ["The film doesn't go back once this form is undone, but in r²SCAN stays 1.75 eV over where it began, which could hide a gain of its own."]}, {"hydrogen_is": "a hydroxyl", "hydrogen": [{"nearest_O_Å": 0.969, "next_O_Å": 2.38, "between_those_O_Å": 3.14, "nearest_O's_metals": "Ga at 1.98 Å (5 O), Ga at 2.06 Å (5 O)", "Bader_charge_e": 0.57}], "trapped_electrons": {"in_a_bond_whose_level_is_mixed_with_r²SCAN's_highest_valence_state,_or_lies_under_it": "Ga with 3 O (and gains 0.54 e), Ga with 3 O (and gains 0.69 e)", "closest_of_those_metals": "Ga–Ga at 2.43 Å, against 3.21 in the perfect film"}, "H's_wavenumbers_cm⁻¹": [3680, 912, 700], "film's_change": {"furthest_move": "O by 1.77 Å", "move_over_0.5_Å": "3 O, 2 Ga and 2 Zn", "bonds_broken": "3 Ga–O and 1 Zn–O", "bonds_made": "2 Ga–O and 1 Zn–O"}, "atoms_within_3.5_Å_xyz": "H 0.00 0.00 0.00; O -0.41 0.87 -0.06; O -0.33 -1.93 1.36; O -0.96 -1.82 -1.30; Ga 0.00 1.94 1.56; Zn 2.23 1.12 -0.17; Ga -1.87 -1.66 0.27; O 1.53 0.94 1.79; Ga -0.32 1.72 -1.93; Zn 0.93 -0.82 2.49; O 1.52 1.40 -1.99; O -2.98 -0.22 0.65; O 2.94 -0.80 -0.51; O -0.88 0.91 3.06; O -1.90 2.63 -1.00; O -0.90 0.49 -3.24; O 1.16 3.19 0.24; Ga -0.75 -1.36 -3.08", "formation_energy_eV": {"r²SCAN": 0.36, "HSE06": 0.2, "DD-PBE0": -0.25, "HISS": -0.06, "HSE06, relaxed": 0.16}, "notes": ["The film doesn't go back once this form is undone, but in r²SCAN stays 2.58 eV over where it began, which could hide a gain of its own."]}], "that_level_with_the_lower_of_H⁻_and_a_hydroxyl_beside_two_trapped_electrons_eV": {"r²SCAN": 0.65, "HSE06": 0.4, "DD-PBE0": -0.07, "HISS": 0.06, "HSE06, relaxed": 0.37}, "methods_agree_on_that_one's_sign": false, "notes": ["The defect was undone at 55 minima of charge +1, and the film gained under 0.05 eV at each, in r²SCAN."], "run_times": ["rough r²SCAN relaxations of a search, in our DFT code, 76 runs (168 to 169 atoms): 8 to 56 s each on one H200.", "r²SCAN single points at the search's sites, with the search for lower states, in our DFT code, 4 runs (169 atoms): 75 to 100 s each on one H200.", "rough r²SCAN relaxations of a search, in our DFT code (169 atoms): 12 s on one H100.", "r²SCAN single points at the search's sites, with the search for lower states, in our DFT code (169 atoms): 10 s on one H100.", "r²SCAN relaxation and single point, in our DFT code, 7 runs (168 to 169 atoms): 12 to 18 s each on one H200.", "single points in HSE06, DD-PBE0, HISS, with the search for lower states, in our DFT code, 19 runs (168 to 169 atoms): 37 to 52 s each on one H200.", "HSE06 relaxation and single point, in our DFT code, 7 runs (168 to 169 atoms): 21 to 25 s each on one H200.", "single points in r²SCAN, HSE06, DD-PBE0, HISS, with the search for lower states, in our DFT code (168 atoms): 123 s on one H200.", "single points in HSE06, with the search for lower states, in our DFT code (168 atoms): 35 s on one H200.", "the whole cell's rough r²SCAN force constants, by finite differences, in our DFT code, 16 runs (169 atoms): 116 to 174 s each on one H200.", "r²SCAN saddle search and single point, in our DFT code, 12 runs (169 atoms): 13 to 22 s each on one H200.", "HSE06 saddle search and single point, in our DFT code, 12 runs (169 atoms): 25 to 52 s each on one H200.", "the molecule H₂ in each method, in our DFT code (2 atoms): 68 s on one H200.", "r²SCAN saddle search and single point, in our DFT code, 3 runs (169 atoms): 190 to 312 s each on 8 vCPUs (AMD EPYC, Intel Xeon).", "single points in HSE06, DD-PBE0, HISS, with the search for lower states, in our DFT code, 8 runs (168 to 169 atoms): 41 to 74 s each on one H100.", "HSE06 saddle search and single point, in our DFT code, 3 runs (169 atoms): 32 to 34 s each on one H100.", "the whole cell's rough r²SCAN force constants, by finite differences, in our DFT code, 4 runs (169 atoms): 139 to 164 s each on one H100.", "r²SCAN relaxation and single point, in our DFT code, 2 runs (168 to 169 atoms): 15 to 19 s each on one H100.", "HSE06 relaxation and single point, in our DFT code, 4 runs (169 atoms): 24 to 32 s each on one H100.", "r²SCAN force constants by finite differences, in our DFT code, 6 runs (169 atoms): 10 to 17 s each on one H200.", "r²SCAN force constants by finite differences, in our DFT code (169 atoms): 25 s on one H100.", "rough r²SCAN relaxations of a search, in our DFT code, 105 runs (168 to 169 atoms): 124 to 2,787 s each on 4 vCPUs (AMD EPYC, Intel Xeon).", "r²SCAN relaxation and single point, in our DFT code, 6 runs (168 to 169 atoms): 350 to 833 s each on 8 vCPUs (Intel Xeon).", "r²SCAN force constants by finite differences, in our DFT code, 3 runs (169 atoms): 723 to 1,082 s each on 8 vCPUs (Intel Xeon)."]}